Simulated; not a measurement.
{"formula": "CrPd5Sb", "space_group": "P4/mmm", "property": "orbital make-up of the electronic states", "method": {"name": "r²SCAN, with Löwdin's projections of the states", "program": "our DFT code", "known_error": "In our tests on 61 crystals, our DFT code and VASP agreed within 0.05 eV on a centre and 1 point on a share nine times in ten, but another choice of orbitals often changes a share by 10 to 60% of itself, and typically moves a centre by 0.1 eV, or by 0.3 for an early metal's d and 0.7 for a metal's p."}, "notes": ["Our DFT code projects the states on free atoms' orbitals, made orthogonal by Löwdin's method, and our own script averages over energy, so counts and shares are approximate.", "A shell's centre is the mean energy of the middle 80% of its filled states, over all its element's atoms, and its marks are the means around their 10% and 90% points. Its count includes its share of the bonds, so a formally empty shell has one too.", "Energies are from the Fermi level, and states are counted down to −12 eV, or −17 for Cr 3d, Sb 5s and Sb 5p. A shell may have gaps between its marks, so its centre is a mean and needn't be a level. Weight in a distant band can pull a mark far out, and the centre too.", "Densities of states are of both spins, and are converged to about 5%, except beside narrow peaks and in dips. Those at the Fermi level are averaged over about 0.1 eV, so beside a steep edge they take in its tail.", "The rest of the states lies in shells that aren't named, such as most elements' outer s, or in no orbital, as between the atoms. Most metals' empty p shells aren't projected on, so their neighbours' counts and shares take in part of that weight.", "These states are calculated without spin–orbit coupling, which would split Sb 5p.", "The remaining notes are on the crystal's structure and ground state.", "r²SCAN puts the magnetic metals Cr, Fe and Co too low in energy beside many of their compounds, so one that has been made can seem unstable, most of all where that element is among its competing phases.", "r²SCAN can give a metal moments that are too large, or that the real one lacks, and can choose the wrong order."], "structure": {"cell": {"a": 3.974, "c": 7.371}, "sites": [["Cr", "1a", 0, 0, 0], ["Pd", "1c", 0.5, 0.5, 0], ["Pd", "4i", 0, 0.5, 0.2632], ["Sb", "1d", 0.5, 0.5, 0.5]], "relaxed_in": "r²SCAN", "starting_structure": "a calculated one from the Alexandria database"}, "values": {"filled_shells": {"Cr 3d": {"electrons_per_atom": 4.8, "centre_eV": -1.61, "lower_mark_eV": -4.1, "upper_mark_eV": -0.2}, "Pd 4d": {"electrons_per_atom": 9.4, "centre_eV": -2.97, "lower_mark_eV": -4.8, "upper_mark_eV": -1.2}, "Sb 5s": {"electrons_per_atom": 1.5, "centre_eV": -10.31, "lower_mark_eV": -11.3, "upper_mark_eV": -3.4}, "Sb 5p": {"electrons_per_atom": 3.2, "centre_eV": -4.34, "lower_mark_eV": -6.0, "upper_mark_eV": -1.1}}, "states_at_the_fermi_level_per_eV_per_atom": 0.53, "mean_states_per_eV_per_atom_in_ranges_from_the_fermi_level": {"−1.5 to 0 eV": 0.97, "−0.3 to 0 eV": 0.81, "0 to 0.3 eV": 0.47, "0 to 1.5 eV": 0.38}, "shares_at_the_fermi_level_percent": {"Pd 4d": 39, "Cr 3d": 36, "Sb 5p": 9, "Sb 5s": 2, "the rest": 14}, "states_at_the_fermi_level_per_eV_per_atom_of_its_element": {"Cr 3d": 1.34, "Pd 4d": 0.29, "Sb 5s": 0.086, "Sb 5p": 0.33}}, "ground_state": {"method": "r²SCAN", "program": "our DFT code", "energy_above_hull_meV_per_atom": 25, "magnetic_order": "antiferromagnetic"}, "notes_on_the_results": {"notes": ["Within 1.5 eV of the Fermi level the density of states, per eV and atom and averaged over about 0.1 eV, is highest (1.49) at the lower end of that range. Within 1.5 eV of the Fermi level it is lowest (0.28) at +1.05 eV."]}, "run_times": {"this_property": ["Our DFT code, r²SCAN single point with density of states (14 atoms, 7×7×7 k-mesh, 13×13×13 k-mesh for the density of states, spin-polarised): 74 s on 16 vCPUs (AMD EPYC)."]}}